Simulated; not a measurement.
{"formula": "LiWMoO3(PO4)2", "space_group": "Cm", "property": "altermagnetism and spin splitting", "method": {"name": "r²SCAN+U (U = 3 eV on W and 2.7 eV on Mo)", "program": "dft", "known_error": "Its classing of a given order agreed with a second analysis for all 137 antiferromagnets in our tests, so it is as sure as the calculated order and structure."}, "notes": ["These values belong to the calculated collinear order, which may well not be the real one, and another order would have others.", "The values leave out spin–orbit coupling.", "The remaining notes are on the crystal's structure and ground state.", "The gap in r²SCAN+U may be too narrow, but a U on Mo or W can also open a gap in a crystal that is really a metal.", "r²SCAN+U can choose the wrong magnetic order, or give one to a crystal that really has none.", "A U can give moments to a compound with one d electron that really has none, as it does the metal SrVO₃, and VO₂, whose ions really pair."], "values": {"is_altermagnet": false, "largest_spin_moment_within_a_sphere_μB": 0.42}, "structure": {"cell": {"a": 8.18, "b": 6.383, "c": 7.75, "beta": 102.42}, "sites": [["Li", "2a", 0, 0, 0], ["W", "2a", 0.3348, 0, 0.7672], ["Mo", "2a", 0.6448, 0, 0.208], ["P", "2a", 0.2361, 0, 0.3134], ["P", "2a", 0.7401, 0, 0.6527], ["O", "2a", 0.1539, 0, 0.845], ["O", "2a", 0.2264, 0, 0.51], ["O", "2a", 0.4158, 0, 0.2949], ["O", "2a", 0.4811, 0, 0.9752], ["O", "2a", 0.5596, 0, 0.6658], ["O", "2a", 0.7613, 0, 0.462], ["O", "2a", 0.8093, 0, 0.1097], ["O", "4b", 0.1334, 0.185, 0.2171], ["O", "4b", 0.3378, 0.3095, 0.7491]], "relaxed_in": "r²SCAN+U (U = 3 eV on W and 2.7 eV on Mo)", "starting_structure": "a calculated one from the Materials Project"}, "ground_state": {"method": "r²SCAN+U", "program": "dft", "energy_above_hull_meV_per_atom": 0, "magnetic_order": "antiferromagnetic"}, "notes_on_the_results": {"notes": ["In the calculated order, spins are parallel out to 6.38 Å, and opposed in all of the Mo–Mo pairs at 7.75 Å and in none at 8.18 Å. The real crystal's pattern can be another.", "It isn't an altermagnet, since a translation takes one spin's atoms to the other's, which makes the two spins' bands the same at every k-point. None of the orders that were searched is one."]}}